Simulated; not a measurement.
{"formula": "NH4RbBr2", "space_group": "I4_1/amd", "property": "orbital make-up of the electronic states", "method": {"name": "r²SCAN, with Löwdin's projections of the states", "program": "our DFT code", "known_error": "In our tests on 61 crystals, our DFT code and VASP agreed within 0.05 eV on a centre and 1 point on a share nine times in ten, but another choice of orbitals often changes a share by 10 to 60% of itself, and typically moves a centre by 0.1 eV, or by 0.3 for an early metal's d and 0.7 for a metal's p."}, "notes": ["Our DFT code projects the states on free atoms' orbitals, made orthogonal by Löwdin's method, and our own script averages over energy, so counts and shares are approximate.", "A shell's centre is the mean energy of the middle 80% of its filled states, over all its element's atoms, and its marks are the means around their 10% and 90% points. Its count includes its share of the bonds, so a formally empty shell has one too.", "What a shell has below the lowest energy that is counted, as in the 2s bands of N, O and F, is left out, so its count can be short.", "Energies are from the valence-band top, and states are counted down to −12 eV, or −17 for Rb 4p. A shell may have gaps between its marks, so its centre is a mean and needn't be a level. Weight in a distant band can pull a mark far out, and the centre too.", "The shares of the highest filled and the lowest empty state are means over any states that are degenerate with them. Those within 0.3 eV can differ, since a flatter band nearby can outweigh that state.", "These states are calculated without spin–orbit coupling, which would split Br 4p and Rb 4p.", "The remaining notes are on the crystal's structure and ground state.", "The gap in r²SCAN is typically 20 to 30% too narrow, by our tests."], "caution": "Some of these results are doubtful; see the notes after them.", "values": {"filled_shells": {"Rb 4p": {"electrons_per_atom": 6.0, "centre_eV": -8.77, "lower_mark_eV": -8.8, "upper_mark_eV": -8.7}, "N 2p": {"electrons_per_atom": 4.2, "centre_eV": -7.82, "lower_mark_eV": -8.0, "upper_mark_eV": -7.7}, "H 1s": {"electrons_per_atom": 0.5, "centre_eV": -7.82, "lower_mark_eV": -8.0, "upper_mark_eV": -6.3}, "Br 4p": {"electrons_per_atom": 5.8, "centre_eV": -0.36, "lower_mark_eV": -0.7, "upper_mark_eV": -0.1}}, "shares_within_0.3_eV_of_the_valence_band_top_percent": {"Br 4p": 98, "N 2p": 1, "the rest": 1}, "shares_within_0.3_eV_of_the_conduction_band_bottom_percent": {"H 1s": 16, "Br 4p": 2, "the rest": 82}, "shares_of_the_highest_filled_state_percent": {"Br 4p": 99, "the rest": 1}, "shares_of_the_lowest_empty_state_percent": {"H 1s": 15, "the rest": 85}}, "structure": {"origin_choice": 2, "cell": {"a": 6.838, "c": 13.892}, "sites": [["Rb", "4a", 0, 0.75, 0.125], ["N", "4b", 0, 0.25, 0.375], ["H", "16h", 0, 0.1267, 0.4168], ["Br", "8e", 0, 0.25, 0.1309]], "relaxed_in": "r²SCAN", "starting_structure": "a calculated one from the Alexandria database"}, "ground_state": {"method": "r²SCAN", "program": "our DFT code", "energy_above_hull_meV_per_atom": 24, "magnetic_order": "none"}, "notes_on_the_results": {"notes": ["The highest energy at which Rb 4p holds most of the states is −8.70 eV, and the next band begins 0.65 eV above that.", "The rest of the states lies in shells that aren't named, such as most elements' outer s, or in no orbital, as between the atoms. At the conduction-band bottom it is so large that the named shells are a poor description. Most metals' empty p shells aren't projected on, so their neighbours' counts and shares take in part of that weight."]}, "run_times": {"this_property": ["Our DFT code, r²SCAN single point with density of states (16 atoms, 4×4×4 k-mesh, 9×9×9 k-mesh for the density of states): 13 s on 16 vCPUs (Intel Xeon)."]}}